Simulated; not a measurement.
{"formula": "BaAg2BiP", "space_group": "P4/nmm", "property": "band gap", "method": {"name": "HSE06, without phonons or spin–orbit coupling, but for the values that name the coupling", "program": "dft", "known_error": "In our tests HSE06 closed several narrow gaps, of up to 0.3 eV, and an optical one of 0.75 eV. A zero can also be false where the real crystal has a lower symmetry."}, "structure": {"origin_choice": 2, "cell": {"a": 4.65, "c": 11.474}, "sites": [["Ba", "2c", 0.25, 0.25, 0.2159], ["Ag", "2a", 0.75, 0.25, 0], ["Ag", "2c", 0.25, 0.25, 0.6659], ["Bi", "2b", 0.75, 0.25, 0.5], ["P", "2c", 0.25, 0.25, 0.8797]], "relaxed_in": "r²SCAN+rVV10", "starting_structure": "a calculated one from the Open Quantum Materials Database"}, "values": {"band_gap_eV": 0.0, "band_gap_with_spin_orbit_eV": 0.0}, "ground_state": {"method": "r²SCAN+rVV10", "program": "dft", "energy_above_hull_meV_per_atom": 37, "band_gap_eV": 0.0, "band_gap_with_spin_orbit_eV": 0.0, "magnetic_order": "none"}, "notes_on_the_results": {"notes": ["When HSE06 is made self-consistent with spin–orbit coupling, there is still no gap."]}, "run_times": {"this_property": ["HSE06 single point with band energies (10 atoms, 64 k-points, bands at 5 k-points): 25 s on 16 vCPUs (AMD EPYC).", "r²SCAN+SOC single point with band energies (10 atoms, 100 k-points, with a search for the band edges over many further k-points): 29 s on 16 vCPUs (AMD EPYC).", "HSE06+SOC single point with band energies (10 atoms, 64 k-points, bands at 3 k-points): 2.4 min on 32 vCPUs (AMD EPYC).", "r²SCAN single point, 2 runs (10 atoms): 7 s (36 k-points) and 15 s (384 k-points) on 4 vCPUs (AMD EPYC).", "r²SCAN single point with band energies (10 atoms, 196 k-points, bands at 101 k-points): 12 s on 16 vCPUs (AMD EPYC).", "Together these used 95 vCPU-minutes."]}}